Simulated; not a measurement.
{"formula": "Cs2InAs", "space_group": "Amm2", "property": "effective masses", "method": {"name": "r²SCAN+rVV10 without spin–orbit coupling or phonons, as the bare bands' conductivity masses, averaged over each edge's carriers at 300 K", "program": "The DFT code and BoltzTraP2 26.3.1", "known_error": "In our tests against HSE06 with spin–orbit coupling, r²SCAN's mean masses were 8% off for the electrons of 12 semiconductors and 13% off for the holes of nine, which were mostly too light."}, "notes": ["A carrier's mass is the harmonic mean over directions.", "The distance to the next band is the least at one k-point, among the states within 0.1 eV of the edge.", "Spin–orbit coupling on its heavy atoms can change the masses markedly.", "Coordinates of k are in the reciprocal axes of the conventional cell."], "caution": "Some of these results are doubtful; see the notes after them.", "structure": {"cell": {"a": 4.306, "b": 5.7, "c": 13.902}, "sites": [["Cs", "2a", 0, 0, 0], ["Cs", "2b", 0.5, 0, 0.3058], ["In", "2a", 0, 0, 0.6968], ["As", "2b", 0.5, 0, 0.5796]], "relaxed_in": "r²SCAN+rVV10", "starting_structure": "a calculated one from the Alexandria database"}, "values": {"electron_mass_mₑ": 1.0, "electron_masses_by_direction_mₑ": {"along a": 0.52, "along b": 1.5, "along c": 2.6}, "electron_density_of_states_mass_mₑ": 2.4, "effective_density_of_conduction_states_at_300_K_per_cm3": 9.4e+19, "conduction_bottom_at": "zone-boundary point k = (0.5, 0.5, 0.5)", "distance_to_the_next_conduction_band_eV": 0.99, "hole_mass_mₑ": 1.9, "hole_masses_by_direction_mₑ": {"along b": 1.1, "along a": 2.0, "along c": 7.0}, "hole_density_of_states_mass_mₑ": 3.1, "effective_density_of_valence_states_at_300_K_per_cm3": 1.4e+20, "valence_top_at": "near k = (0, 0.54, 0)", "distance_to_the_next_valence_band_eV": 0.75}, "ground_state": {"method": "r²SCAN+rVV10", "program": "dft", "energy_above_hull_meV_per_atom": 85, "magnetic_order": "none"}, "notes_on_the_results": {"notes": ["HSE06 puts the conduction bottom near k = (0, 0.54, 0), so the electrons' masses may differ from these.", "The remaining notes are on the crystal's structure and ground state.", "In r²SCAN+rVV10, a gap as narrow as this crystal's is often half the real one, or less."]}, "run_times": {"this_property": ["r²SCAN+rVV10 single point with band energies, 2 runs (4 atoms, 144 k-points): 20 s (bands at 68 k-points) and 20 s (bands at 135 k-points) on 4 vCPUs (Intel Xeon).", "r²SCAN+rVV10 single point with band energies, 4 runs (4 atoms, 144 k-points): from 6 s (bands at 320 k-points) to 19 s (bands at 276 k-points) on 16 vCPUs, summing to 45 s.", "BoltzTraP2, band interpolation and Boltzmann transport (4 atoms, 2 bands, 699 irreducible k-points): 29 s on 4 vCPUs (AMD EPYC).", "Together these used 17 vCPU-minutes."]}}